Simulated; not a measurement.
{"material": "amorphous SiO₂/largely crystalline HfO₂ with an oxide layer of 75% B and 25% Lu", "family": "dipole layers between amorphous silica and largely crystalline hafnia", "design": {"dopant": "Lu", "codopant": "B", "share": 75}, "added_cations_1e14_per_cm2": {"B": 5.44, "Lu": 1.81}, "method": "Learned potentials made this structure. NEP89 quenched the two films, and PET-MAD relaxed them, and then, with every mass set to 25 u, melted the middle of the stack at 5000 K, held it at 3200 K for 4.5 ps, cooled it to 1400 K in 9 ps and then to 100 K, and relaxed it. r²SCAN at 500 eV (PAW, Γ point, dipole correction) then relaxed it for up to 12 steps, towards 0.12 eV/Å. Atoms tagged 0 stayed where the potentials put them, and those tagged 2 moved as one body. The undoped stacks' and crystalline oxides' values were calculated beforehand in the DFT code, with the same PAW files. A threshold shift is the vacuum step of a blank, which is the same stack with a layer of HfO₂, less this stack's.", "check_against_measurements": "This method missed its check: for six elements, differences between mean shifts were 0.32 V off, where 0.25 was allowed and predicting no change gives 0.44. That supports a large change's direction, and not its size. The other quantities are unchecked. No measured shift was compared for B. No measured shift was compared for Lu.", "limits": "There is no silicon channel, gate metal or fixed charge, and the layer was put at the interface by hand. The potentials have no explicit long-range electrostatics. PET-MAD's energies favour large dipoles more than r²SCAN's do, so it probably exaggerates differences between layers. The slab's free faces can set its gap. The melt's height is fixed by an assumed volume for each oxide, which the added thickness mostly repeats.", "note": "This is one small glass. Its step scatters from glass to glass by 0.6 to 1.2 V, depending on the layer, so only the mean of many is a prediction. A state's shares are as the DFT code divides it among the atoms, and another division would give other shares.", "zero_of_the_shifts": "The blank only adds HfO₂ to HfO₂, which should shift nothing, yet its vacuum step lies 0.26 ± 0.05 V from that of the stack with no layer, for an unknown cause. So the zero of these shifts is unsure by about that much, and those from the blank were mostly more negative than the measured ones. This layer's mean shift is negative from the blank and positive from the stack with no layer, so the calculation doesn't show which way it moves a threshold.", "threshold_shift_of_all_cells_V": {"mean": -0.133, "standard_error": 0.079, "cells": 128, "mean_from_the_stack_with_no_layer": 0.132}, "r2SCAN": {"vacuum_step_hafnia_less_silica_eV": -2.441, "slab_gap_eV": 3.556, "highest_filled_state_shares": {"O": 0.91, "Si": 0.03, "Hf": 0.01, "Lu": 0.04, "B": 0.01}, "lowest_empty_state_shares": {"O": 0.4, "Si": 0.0, "Hf": 0.6, "Lu": 0.0, "B": 0.0}, "threshold_shift_V": 1.443, "largest_force_left_eV_per_angstrom": 0.1, "dopants": {"B": {"effective_coordination_number": 2.93, "oxygen_bond_angstrom": 1.369, "share_of_its_oxygens_on_Si": 0.25, "share_of_its_oxygens_on_Hf": 0.56}, "Lu": {"effective_coordination_number": 4.78, "oxygen_bond_angstrom": 2.167, "share_of_its_oxygens_on_Si": 0.45, "share_of_its_oxygens_on_Hf": 0.36}}, "Si_O_Si_bridges": 43, "oxygens_on_one_Si": 10, "O_O_bonds": 0}, "structure_from_the_learned_potentials": {"cell_angstrom": [10.5, 10.5, 29.0], "elements": "O O Si Si Si Si O Si O O O Si O O O O O O O O Si Si Si Si O O O O O O O Si O O O O O O Si O Si O O O Si Si Si Si O O Si Si Si O O O Si O O O O O O Si Si Si O O O O O O Hf O O O Hf O Hf O O Hf Hf O Hf O O O O Hf O Hf Hf O O O O O O O O O O O O O O O O Hf O O Hf Hf O Hf O O O O Hf Hf Hf O Hf Hf Hf Hf O O O O O O Hf O O O O Hf Hf O O Hf O Lu O O O O O O B B B B B O B O O Lu O O", "tags": "01000011111001110101001001000010001001101101101111101111101100010011000011211122222122212221112211222121211111121222211212121221121122211211212111111111111111111111", "positions_angstrom": [[1.488, 1.186, 7.073], [3.82, 1.57, 9.915], [5.208, 3.607, 6.417], [2.001, 6.512, 8.638], [0.108, 1.765, 7.767], [2.524, 10.424, 6.847], [8.771, 3.382, 11.678], [6.792, 1.678, 16.294], [1.718, 0.877, 11.144], [3.877, 0.634, 12.392], [5.899, 2.25, 15.078], [10.142, 4.735, 8.067], [2.964, 9.984, 8.366], [8.954, 7.679, 10.389], [4.598, 9.585, 10.367], [7.746, 9.957, 13.975], [0.076, 7.246, 5.273], [7.691, 7.711, 12.697], [6.92, 10.474, 6.285], [5.59, 9.197, 12.764], [5.449, 0.636, 6.619], [6.545, 5.991, 6.558], [4.123, 4.503, 11.908], [3.738, 6.014, 6.282], [5.057, 3.62, 8.033], [6.786, 3.654, 9.746], [7.717, 6.801, 5.802], [5.443, 2.107, 5.94], [2.614, 6.814, 5.449], [1.752, 9.341, 5.915], [2.325, 7.086, 10.104], [5.653, 4.68, 9.096], [9.348, 0.839, 7.258], [1.266, 7.563, 7.642], [7.663, 9.82, 11.166], [9.539, 5.99, 7.246], [3.376, 6.123, 7.867], [3.124, 8.514, 12.217], [8.107, 4.188, 10.484], [9.103, 8.836, 6.388], [4.284, 9.61, 11.965], [0.119, 1.84, 9.391], [10.342, 3.314, 7.287], [8.394, 1.836, 15.951], [5.931, 3.852, 14.563], [9.23, 7.217, 6.202], [3.116, 1.647, 11.363], [7.205, 9.269, 12.656], [4.696, 4.931, 10.409], [9.198, 4.498, 9.332], [0.198, 0.8, 10.635], [4.172, 0.146, 9.244], [2.493, 7.121, 11.717], [7.44, 4.155, 14.178], [7.52, 5.621, 11.051], [9.511, 5.909, 12.583], [8.426, 6.779, 11.642], [7.96, 9.428, 8.482], [9.587, 10.25, 15.936], [10.096, 9.935, 10.016], [6.523, 4.466, 5.991], [3.907, 4.44, 5.854], [3.986, 0.092, 6.099], [8.623, 9.232, 9.98], [1.427, 7.761, 6.025], [8.323, 10.082, 7.056], [3.111, 3.202, 11.785], [3.272, 5.83, 12.289], [5.176, 6.732, 6.091], [1.083, 5.178, 8.678], [6.45, 5.825, 8.209], [5.37, 0.556, 8.239], [7.218, 2.231, 19.689], [3.906, 5.891, 18.03], [7.444, 4.445, 21.905], [0.342, 0.357, 18.481], [5.672, 9.715, 18.472], [9.176, 6.073, 19.958], [7.444, 8.226, 23.284], [0.449, 6.979, 21.702], [3.944, 4.451, 21.914], [5.694, 5.562, 22.188], [3.942, 8.229, 23.289], [2.131, 8.42, 19.629], [5.694, 0.318, 22.196], [0.444, 4.45, 21.914], [9.194, 1.68, 23.676], [5.434, 4.613, 15.908], [2.193, 1.685, 23.684], [3.944, 2.981, 23.307], [5.694, 1.682, 23.674], [0.51, 7.212, 19.671], [7.236, 7.014, 19.539], [2.1, 3.224, 19.78], [2.194, 9.377, 23.72], [2.194, 4.13, 23.727], [1.918, 4.897, 16.063], [0.699, 5.221, 13.984], [9.19, 4.125, 23.726], [0.447, 9.704, 21.904], [3.936, 1.732, 21.721], [5.649, 8.356, 20.008], [2.192, 6.935, 23.667], [4.03, 0.66, 18.219], [7.442, 1.727, 21.719], [9.019, 3.176, 19.546], [5.591, 3.276, 19.847], [5.6, 5.872, 20.01], [7.359, 5.382, 18.253], [5.457, 4.551, 17.865], [9.125, 0.525, 20.01], [3.932, 6.98, 21.703], [2.423, 9.948, 18.32], [0.446, 8.227, 23.288], [5.696, 9.373, 23.715], [2.194, 0.323, 22.201], [7.444, 9.7, 21.897], [4.051, 8.636, 18.049], [6.503, 0.13, 16.728], [3.942, 9.704, 21.904], [0.632, 8.804, 15.237], [0.444, 2.98, 23.308], [3.823, 2.131, 19.596], [9.195, 6.93, 23.656], [0.403, 2.136, 19.567], [9.194, 5.561, 22.188], [2.194, 5.567, 22.192], [3.93, 7.2, 19.577], [5.948, 0.609, 19.971], [5.697, 4.127, 23.726], [6.686, 2.582, 17.668], [2.231, 0.708, 20.066], [5.692, 6.933, 23.654], [0.446, 1.732, 21.721], [7.444, 2.978, 23.304], [2.202, 5.875, 20.024], [0.412, 3.402, 17.939], [9.193, 9.37, 23.714], [1.792, 9.631, 16.517], [9.371, 4.791, 18.101], [9.195, 0.317, 22.197], [9.576, 7.62, 15.77], [7.442, 6.974, 21.7], [2.18, 4.649, 18.066], [9.957, 1.518, 14.3], [7.768, 8.929, 15.874], [5.053, 4.132, 13.185], [9.83, 8.815, 19.262], [0.484, 6.036, 18.088], [9.154, 5.254, 16.161], [0.442, 9.934, 13.573], [1.009, 7.064, 12.373], [8.655, 6.5, 15.807], [10.314, 0.579, 13.28], [0.305, 6.103, 12.99], [1.494, 5.75, 15.13], [9.318, 0.966, 15.436], [7.234, 8.422, 18.049], [9.892, 10.16, 19.217], [1.661, 7.093, 15.08], [7.399, 6.868, 15.605], [9.268, 3.711, 13.635], [3.783, 3.343, 17.93], [9.944, 1.049, 12.051]]}, "structure_after_r2SCAN": {"cell_angstrom": [10.5, 10.5, 29.0], "elements": "O O Si Si Si Si O Si O O O Si O O O O O O O O Si Si Si Si O O O O O O O Si O O O O O O Si O Si O O O Si Si Si Si O O Si Si Si O O O Si O O O O O O Si Si Si O O O O O O Hf O O O Hf O Hf O O Hf Hf O Hf O O O O Hf O Hf Hf O O O O O O O O O O O O O O O O Hf O O Hf Hf O Hf O O O O Hf Hf Hf O Hf Hf Hf Hf O O O O O O Hf O O O O Hf Hf O O Hf O Lu O O O O O O B B B B B O B O O Lu O O", "tags": "01000011111001110101001001000010001001101101101111101111101100010011000011211122222122212221112211222121211111121222211212121221121122211211212111111111111111111111", "positions_angstrom": [[1.488, 1.186, 7.073], [3.767, 1.568, 9.894], [5.208, 3.607, 6.417], [2.001, 6.512, 8.638], [0.108, 1.765, 7.767], [2.524, 10.424, 6.847], [8.678, 3.592, 11.8], [6.782, 2.446, 16.209], [1.669, 0.944, 11.207], [3.866, 0.709, 12.382], [5.825, 2.904, 15.016], [10.142, 4.735, 8.067], [2.964, 9.984, 8.366], [8.941, 7.764, 10.353], [4.622, 9.62, 10.385], [7.74, 10.297, 13.806], [0.076, 7.246, 5.273], [7.704, 7.899, 12.67], [6.92, 10.474, 6.285], [5.596, 9.314, 12.787], [5.449, 0.636, 6.619], [6.545, 5.991, 6.558], [3.987, 4.634, 11.784], [3.738, 6.014, 6.282], [5.057, 3.62, 8.033], [6.758, 3.695, 9.821], [7.717, 6.801, 5.802], [5.443, 2.107, 5.94], [2.614, 6.814, 5.449], [1.752, 9.341, 5.915], [2.31, 7.225, 10.039], [5.653, 4.68, 9.096], [9.348, 0.839, 7.258], [1.266, 7.563, 7.642], [7.631, 9.938, 11.08], [9.539, 5.99, 7.246], [3.376, 6.123, 7.867], [3.145, 8.577, 12.221], [8.078, 4.3, 10.513], [9.103, 8.836, 6.388], [4.287, 9.688, 11.973], [0.146, 1.894, 9.373], [10.342, 3.314, 7.287], [8.356, 2.54, 15.688], [5.808, 4.462, 14.428], [9.23, 7.217, 6.202], [3.086, 1.698, 11.344], [7.199, 9.447, 12.583], [4.614, 5.02, 10.32], [9.188, 4.511, 9.351], [0.182, 0.872, 10.614], [4.172, 0.146, 9.244], [2.414, 7.271, 11.644], [7.3, 4.867, 14.094], [7.455, 5.762, 10.993], [9.467, 6.095, 12.517], [8.353, 6.919, 11.595], [7.96, 9.428, 8.482], [9.375, 10.854, 15.903], [10.106, 9.993, 10.006], [6.523, 4.466, 5.991], [3.907, 4.44, 5.854], [3.986, 0.092, 6.099], [8.629, 9.308, 9.956], [1.427, 7.761, 6.025], [8.323, 10.082, 7.056], [3.082, 3.262, 11.732], [3.033, 5.884, 12.168], [5.176, 6.732, 6.091], [1.083, 5.178, 8.678], [6.45, 5.825, 8.209], [5.37, 0.556, 8.239], [7.059, 3.214, 19.576], [3.772, 6.799, 17.926], [7.228, 5.49, 21.805], [0.156, 1.311, 18.349], [5.473, 10.647, 18.404], [8.98, 7.053, 19.872], [7.229, 9.271, 23.184], [0.234, 8.024, 21.602], [3.729, 5.496, 21.814], [5.48, 6.606, 22.088], [3.727, 9.274, 23.19], [1.931, 9.382, 19.533], [5.479, 1.362, 22.097], [0.229, 5.495, 21.814], [8.979, 2.725, 23.577], [5.212, 5.291, 15.697], [1.978, 2.73, 23.584], [3.729, 4.026, 23.208], [5.479, 2.727, 23.574], [0.304, 8.178, 19.549], [7.018, 7.92, 19.463], [1.96, 4.172, 19.694], [1.979, 10.422, 23.621], [1.979, 5.174, 23.627], [1.84, 5.554, 16.055], [0.633, 5.635, 13.998], [8.975, 5.17, 23.626], [0.232, 10.749, 21.804], [3.721, 2.777, 21.621], [5.436, 9.342, 19.939], [1.977, 7.98, 23.568], [3.836, 1.571, 18.085], [7.227, 2.772, 21.619], [8.865, 4.143, 19.541], [5.434, 4.257, 19.634], [5.377, 6.861, 19.981], [7.142, 6.244, 18.228], [5.274, 5.442, 17.628], [8.934, 1.492, 19.883], [3.717, 8.025, 21.604], [2.216, 10.858, 18.202], [0.231, 9.272, 23.189], [5.481, 10.418, 23.616], [1.979, 1.368, 22.102], [7.229, 10.745, 21.798], [3.871, 9.561, 17.949], [6.46, 0.933, 16.691], [3.727, 10.749, 21.804], [0.41, 9.319, 15.252], [0.229, 4.025, 23.209], [3.689, 3.05, 19.467], [8.98, 7.975, 23.556], [0.256, 3.072, 19.483], [8.979, 6.606, 22.088], [1.978, 6.612, 22.093], [3.741, 8.148, 19.466], [5.709, 1.623, 19.87], [5.482, 5.172, 23.627], [6.724, 3.419, 17.526], [2.025, 1.68, 19.954], [5.477, 7.978, 23.555], [0.231, 2.777, 21.622], [7.229, 4.023, 23.205], [2.006, 6.861, 19.924], [0.229, 4.323, 17.896], [8.978, 10.415, 23.614], [1.54, 10.239, 16.51], [9.181, 5.684, 18.079], [8.98, 1.362, 22.097], [9.281, 8.227, 15.707], [7.227, 8.019, 21.6], [2.016, 5.554, 18.039], [9.907, 1.934, 14.141], [7.519, 9.583, 15.806], [4.964, 4.461, 13.045], [9.627, 9.779, 19.132], [0.294, 6.952, 17.989], [8.89, 5.901, 16.124], [0.31, 10.29, 13.543], [0.909, 7.336, 12.242], [8.355, 7.129, 15.756], [10.182, 0.918, 13.176], [0.234, 6.405, 12.92], [1.356, 6.298, 15.067], [9.228, 1.532, 15.301], [6.981, 9.25, 17.972], [9.699, 11.124, 19.082], [1.424, 7.648, 14.969], [7.088, 7.506, 15.632], [9.113, 4.136, 13.722], [3.625, 4.244, 17.824], [9.81, 1.24, 11.918]]}, "run_times": ["melt and quench of 2 cells with the learned potential PET-MAD, 64 runs (164 atoms): 1,990 to 3,538 s each on 4 vCPUs (AMD EPYC, Intel Xeon).", "r²SCAN relaxation, 128 runs (164 atoms): 103 to 1,039 s each on 16 vCPUs (AMD EPYC, Intel Xeon).", "HSE06 single point, 4 runs (164 atoms): 439 to 869 s each on 16 vCPUs (AMD EPYC, Intel Xeon)."]}